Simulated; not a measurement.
{"formula": "Sr6Al7O16F", "space_group": "I-42d", "property": "point defect", "of": {"defect": "F on O's site", "site": ["O", "16e", 0.0669, 0.1907, 0.3119]}, "method": {"name": "r²SCAN supercell at one k-point, searched from several starting structures in PBEsol, corrected for its size, and set against HSE06's band edges", "program": "VASP 6.6.1, with our DFT code for the band edges and the permittivity, and pydefect 0.10.1 for the correction"}, "notes": ["The remaining notes are on the crystal's structure and ground state.", "The gap in r²SCAN is typically 20 to 30% too narrow, by our tests."], "values": {"host_band_gap_eV": 5.26, "stable_charges": [1, -1], "transition_levels": [{"charges": "+1/-1", "above_valence_band_eV": 4.89, "below_conduction_band_eV": 0.38}], "formation_energy_with_fermi_level_at_valence_band_top_eV": {"+1": -3.31, "0": 1.86, "-1": 6.46}, "formation_energy_with_fermi_level_in_mid_gap_eV": -0.68, "growth_for_these_energies": {"favours_the_defect": "most", "chemical_potentials_from_elements_at_0_K_eV": {"F": -6.03, "O": -5.31}, "in_equilibrium_with": ["solid Sr₃Al₄O₉ (structure by analogy)", "solid Sr₂Al₃O₆F (structure by analogy)", "solid Sr₃AlO₄F from the Materials Project", "solid Sr₆Al₇O₁₆ (structure by analogy)"]}, "opposite_growth": {"chemical_potentials_from_elements_at_0_K_eV": {"F": -3.92, "O": -1.1}, "in_equilibrium_with": ["O₂ gas at 1000 K and 1 bar", "solid Sr₃Al₄O₉ (structure by analogy)", "solid Sr₂Al₃O₆F (structure by analogy)", "solid Sr₃AlO₄F from the Materials Project"], "adds_to_formation_energy_eV": 2.1}, "capture_of_a_carrier": {"charge_before": -1, "captures": "hole", "zero_phonon_line_eV": 4.6, "relaxation_energy_eV": 2.04, "mean_phonon_energy_meV": null, "huang_rhys_factor": null, "classical_barrier_to_nonradiative_capture_eV": null, "emission_peak_if_radiative_eV": 2.56, "emission_width_at_300_K_eV": 0.84}}, "structure": {"cell": {"a": 12.376, "c": 12.187}, "sites": [["Sr", "8c", 0, 0, 0.2993], ["Sr", "8d", 0.1057, 0.25, 0.125], ["Sr", "8d", 0.6403, 0.25, 0.125], ["Al", "4a", 0, 0, 0], ["Al", "8d", 0.3731, 0.25, 0.125], ["Al", "16e", 0.0163, 0.7301, 0.392], ["O", "16e", 0.0378, 0.2021, 0.7262], ["O", "16e", 0.048, 0.6021, 0.3373], ["O", "16e", 0.0669, 0.1907, 0.3119], ["O", "16e", 0.1474, 0.7153, 0.8309], ["F", "4b", 0, 0, 0.5]], "relaxed_in": "r²SCAN", "starting_structure": "a guess, made by putting other elements into another crystal's structure, and relaxing or resizing it with learned potentials"}, "ground_state": {"method": "r²SCAN", "program": "our DFT code", "energy_above_hull_meV_per_atom": 1, "magnetic_order": "none"}, "notes_on_the_results": {"notes": ["Charges from +1 to −1 were calculated, in a supercell of 60 atoms whose images lie 10.7 Å apart. There, at one mean-value k-point, away from Γ, VASP relaxed twelve defect structures with PBEsol, and then, with r²SCAN, the best at each charge that the defect held. A relaxation stops, often at its first step in the second functional, once it is predicted to gain under 4 meV more in the first or 8 meV in the second, and that gain is counted. One that runs out of steps may have up to 50 meV left. The size correction (after Kumagai and Oba) uses a static permittivity of 9.0 to 9.4 by axis. Of three sites it is on the one that is lowest at a charge of +1, by 0.76 and 0.84 eV in PBEsol. Its other charges were started only there, and on another site its levels may differ. Of the four sites that O has, only three were calculated.", "Aligned by the mean electrostatic potential, HSE06's valence-band top lies 0.79 eV below r²SCAN's, and its conduction-band bottom 0.30 eV above r²SCAN's, whose gap is 4.17 eV with the supercell's settings. Unless it is said below, a deep level stays put while those edges move, so its depth changes by that edge's shift.", "The level (+1/−1) takes more than one electron at once (negative U), and there the charge 0 lies 0.28 eV higher.", "At a charge of +1, it has 1 Al at 1.77 Å and 3 Sr at 2.57 to 2.64 Å, where O had 1 Al at 1.72 Å and 3 Sr at 2.44 to 2.51 Å. At a charge of −1, it has 2 Sr at 2.46 Å, where O had 1 Al at 1.72 Å and 3 Sr at 2.44 to 2.51 Å (of which 2 Sr are now 3.72 to 5.61 Å away and 1 Al is now 3.55 Å away), and lies 3.2 Å off the site.", "At a charge of −1 the defect can capture a hole from the valence-band top, which frees 4.60 eV. The atoms then rearrange, by 15.5 amu^½ Å in mass-weighted distance, and give 2.04 eV to phonons, so the emission peaks at 2.56 eV. Of that relaxation, 0.54 eV is the correction for the cell's size, mostly for the ions' polarisation beyond it. The motion and its forces are only those within the cell. An atom moves by 1.5 Å or more, so that distance is too long if a like site lies nearer. By the forces that set off that motion, the phonons' mean energy is 40 meV, and so the Huang–Rhys factor is 51. That makes the band 0.67 eV wide at half its height in the cold, and 0.84 eV at 300 K. The two states' parabolas cross 0.80 eV up, which is the classical barrier to capture without light. Any error in HSE06's gap passes into these energies. This capture is at the level (0/−1), 4.60 eV above the valence-band top and 0.66 eV below the conduction-band bottom. That isn't among the levels above, since the state at a charge of 0 misses being stable by 0.28 eV where it comes nearest. In that state, with one unpaired electron and 30% of the atoms' spin on two Sr and one O, it has 1 Al at 1.77 Å and 3 Sr at 2.57 to 2.64 Å, where O had 1 Al at 1.72 Å and 3 Sr at 2.44 to 2.51 Å. One pair of parabolas doesn't describe so long a move, so the phonons' energy, the Huang–Rhys factor and the barrier can't be trusted. The hole is taken from its band's edge, though by this method it first traps itself in this crystal, by 1.22 eV, which would lower the zero-phonon line by as much. In our tests in GaN, this method's emission peaks were 0.15 to 0.9 eV too low.", "At a charge of −1 the extra electrons spread widely from each of the search's usual starting structures that settled in PBEsol, whose conduction band lies too low. So three distorted starting structures were relaxed again at a k-point where that band lies 0.64 eV higher. The lowest structure that kept those electrons localised was relaxed in r²SCAN at the usual k-point, and kept them there too.", "F₂ and O₂ are taken as no richer than at 1000 K and 1 bar, and all else is at 0 K. With the Fermi level less than 3.31 eV above the valence-band top its energy is below zero, so it would form until it had pushed the Fermi level back.", "At a charge of −1 it has moved so far that it is really an interstitial beside a vacancy. Only the nearest neighbours are listed, so longer bonds may be left out. HSE06 often makes so wide a gap too narrow, by a few tenths of an eV or, in the widest, by over 2 eV, so levels may lie further from one edge or both than is given, and one just inside the true gap may be missed. The edges' error also passes into the formation energies of charged states, and of those with a shallow or localised carrier."], "on_the_method": {"known_error": "This sort of defect wasn't checked systematically, but donors' levels deeper than 0.1 eV were 0.4 eV from measured ones on average, and anion vacancies' 0.6 eV; formation energies were 0.5 eV off for Schottky and Frenkel pairs, nearly all in halides, and a like calculation of neutral oxygen vacancies was 0.8 eV off."}}, "run_times": {"this_property": ["Our DFT code, r²SCAN single point (60 atoms, 16 k-points): 46 s on 4 vCPUs (Intel Xeon).", "Our DFT code, HSE06 single point (60 atoms, 2×2×2 k-mesh): 3.4 min on 32 vCPUs (Intel Xeon).", "Our DFT code, r²SCAN single point with band energies (60 atoms, 3×3×3 k-mesh, bands at 4 k-points): 20 s on 16 vCPUs (Intel Xeon).", "Our DFT code, r²SCAN DFPT Γ-point phonons, permittivity and Born charges with their ground state (60 atoms, 16 k-points, further k-points of its own for the field's response): 4.0 min on 16 vCPUs (Intel Xeon).", "pydefect, finite-size charge corrections, 13 runs: 2 to 4 s each on 4 vCPUs (AMD EPYC), summing to 38 s.", "Its runs, timed or not, include those on the perfect crystal, and any on an element, but not those behind its hull of competing phases."]}}